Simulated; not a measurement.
{"formula": "ZnSnF4", "space_group": "P-1", "property": "spin–orbit splittings at the band edges", "method": {"name": "r²SCAN with spin–orbit coupling", "program": "dft", "known_error": "In our tests on 11 semiconductors with no atom heavier than tellurium, r²SCAN's split-off energies were typically 5% under the measured ones (in Carrier and Wei, arXiv:cond-mat/0403409), while its gaps are usually too narrow, and its spin splittings have had only one test against measurement (Sakano et al., arXiv:1205.3005)."}, "notes": ["The bands, and so the gap, were made self-consistent with spin–orbit coupling, with no atom moved.", "The crystal has an inversion, which with time reversal keeps every level twofold, so no band's spins are split.", "Coordinates of k are in the reciprocal axes of the conventional cell.", "The remaining notes are on the crystal's structure and ground state.", "The gap of a halide in r²SCAN is typically 25 to 35% too narrow, by our tests."], "values": {"r²SCAN_gap_without_the_coupling_eV": 3.52, "r²SCAN_gap_with_the_coupling_eV": 3.5, "valence_top_at": "zone-boundary point k = (0, 0, 0.5)", "conduction_bottom_at": "zone-boundary point k = (0, 0, 0.5)", "valence_spin_splitting_meV": 0, "valence_spin_splitting_coefficient_α_eV_Å": 0, "conduction_spin_splitting_meV": 0, "conduction_spin_splitting_coefficient_α_eV_Å": 0}, "structure": {"cell": {"a": 5.021, "b": 5.444, "c": 6.663, "alpha": 72.8, "beta": 70.86, "gamma": 89.57}, "sites": [["Zn", "1a", 0, 0, 0], ["Zn", "1e", 0.5, 0.5, 0], ["Sn", "2i", 0.2309, 0.7327, 0.5659], ["F", "2i", 0.0203, 0.9731, 0.3089], ["F", "2i", 0.1816, 0.4533, 0.3058], ["F", "2i", 0.236, 0.3486, 0.88], ["F", "2i", 0.3481, 0.829, 0.8787]], "relaxed_in": "r²SCAN", "starting_structure": "a calculated one from the Alexandria database"}, "ground_state": {"method": "r²SCAN", "program": "dft", "energy_above_hull_meV_per_atom": 17, "magnetic_order": "none"}, "notes_on_the_results": {"notes": ["Without the coupling, neither edge is a threefold level that lies clear of the other bands, so no split-off energy is given."]}, "run_times": {"this_property": ["r²SCAN+SOC single point with band energies (12 atoms, 60 k-points, with a search for the band edges over many further k-points): 10 s on 16 vCPUs (AMD EPYC)."]}}